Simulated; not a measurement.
{"formula": "MnNi2Zn", "space_group": "Fm-3m", "property": "magnetocrystalline anisotropy and orbital moments", "method": {"name": "r²SCAN with spin–orbit coupling, by second variation with a local stand-in for r²SCAN's exchange–correlation kernel in the spins' response", "program": "dft", "known_error": "We haven't tested its orbital moments against measurements."}, "notes": ["These values belong to the calculated collinear order, which may well not be the real one, and another order would have others.", "Orbital moments are means over a site's atoms, within atomic spheres, in second variation, and positive where parallel to the atom's spin.", "The finest k-mesh has 729 points, with 40 empty bands and a smearing of 0.1 eV.", "The remaining notes are on the crystal's structure and ground state.", "r²SCAN can give a metal moments that are too large, or that the real one lacks, and can choose the wrong order."], "structure": {"cell": {"a": 5.751}, "sites": [["Mn", "4a", 0, 0, 0], ["Ni", "8c", 0.25, 0.25, 0.25], ["Zn", "4b", 0.5, 0.5, 0.5]], "relaxed_in": "r²SCAN", "starting_structure": "a calculated one from the Materials Project"}, "values": {"anisotropy_constant_MJ_per_m3": null, "spin_magnetisation_T": 1.23, "orbital_moments_μB": {"spins along a": {"Mn": 0.01, "Ni": 0.036}}}, "ground_state": {"method": "r²SCAN", "program": "dft", "energy_above_hull_meV_per_atom": 0, "magnetic_order": "ferromagnetic"}, "notes_on_the_results": {"notes": ["Spin–orbit coupling is added to the collinear state by second variation. In r²SCAN the spin moments within atomic spheres are Mn 3.63, Ni 0.74, Zn −0.04 μB.", "The crystal and its order are cubic, so to second order in the coupling no direction is favoured. The fourth-order constant that is left isn't calculated. In a metal it is usually some hundredths of a MJ/m³, but can be much more where an atom has a large orbital moment."]}, "run_times": {"this_property": ["r²SCAN single point with force-theorem magnetic anisotropy (4 atoms, 9×9×9 k-mesh, spin-polarised): 19 s on 4 vCPUs (AMD EPYC)."]}}